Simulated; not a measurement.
{"formula": "Ti8C5", "space_group": "R-3m", "property": "relaxed structure and formation energy", "method": {"name": "r²SCAN", "program": "dft", "known_error": "On alloys and other crystals with few anions or none in our tests, it missed measured formation enthalpies by 0.05 eV per atom and volumes by 1.5% on average."}, "notes": ["A learned potential took the relaxation's first steps, and DFT finished it. No distortion of lower symmetry was looked for, except any that an order of spins or orbitals brings, so the crystal may be unstable against one.", "The hull is built from a list of measured and predicted phases of these elements, in the same method. Most of those were relaxed by a learned potential and then loosely by DFT, which in a few left the potential's cell as it was.", "In our tests the cohesive energies of 22 transition metals missed by 0.4 eV per atom on average, and a compound carries its elements' errors in proportion.", "The states at the Fermi level are averaged over about 0.1 eV.", "A label such as Ti1 counts that element's sites, in the structure's order.", "The formation energy is relative to ω-Ti (lower in r²SCAN than its usual form) and graphite.", "The relaxed crystal is itself among the listed phases, one from the Materials Project."], "caution": "Some of these results are doubtful; see the notes after them.", "structure": {"cell": {"a": 6.121, "c": 14.852}, "sites": [["Ti", "6c", 0, 0, 0.2442], ["Ti", "18h", 0.162, 0.838, 0.0877], ["C", "3a", 0, 0, 0], ["C", "3b", 0, 0, 0.5], ["C", "9d", 0.5, 0, 0.5]], "relaxed_in": "r²SCAN", "before_relaxation": {"source": "a calculated one from the Materials Project", "space_group": "R-3m", "cell": {"a": 6.128, "c": 14.84}, "sites": [["Ti", "6c", 0, 0, 0.2446], ["Ti", "18h", 0.1622, 0.8378, 0.0875], ["C", "3a", 0, 0, 0], ["C", "3b", 0, 0, 0.5], ["C", "9d", 0.5, 0, 0.5]]}}, "values": {"formation_energy_eV_per_atom": -0.847, "energy_above_hull_meV_per_atom": 21, "cohesive_energy_eV_per_atom": 6.66, "band_gap_eV": 0.0, "states_at_fermi_level_per_eV_per_atom": 0.34, "unenhanced_sommerfeld_coefficient_mJ_per_K2_per_mol_of_atoms": 0.79, "density_g_per_cm3": 4.58, "volume_Å3_per_atom": 12.36, "magnetic_order": "none", "dimensions_of_bonding": 3, "is_polar": false, "nearest_neighbours_Å": {"Ti–C": 2.1}, "neighbours": {"Ti1": "3 C at 2.11 Å and 12 Ti (3 at 2.89, 6 at 3.06 and 3 at 3.19 Å)", "Ti2": "4 C (2 at 2.10 and 2 at 2.16 Å) and 12 Ti at 2.89 to 3.19 Å", "C1": "6 Ti at 2.16 Å", "C2": "6 Ti at 2.16 Å", "C3": "6 Ti (4 at 2.10 and 2 at 2.11 Å)"}, "lowest_mixture_of_other_formulas": [{"formula": "Ti3C2", "space_group": "Fddd", "share_of_atoms": 0.962, "formation_energy_eV_per_atom": -0.903, "structure_is_from": "Alexandria"}, {"formula": "Ti", "share_of_atoms": 0.038}], "energy_above_that_mixture_meV_per_atom": 21}, "notes_on_the_results": {"notes": ["Learned potentials relaxed some other structures of this formula and put them higher, and DFT didn't calculate them, so one may still be lower.", "No lower state came from starting with parallel or opposed spins."]}, "run_times": {"relaxation_and_ground_state": ["r²SCAN single point, 7 runs (13 atoms): from 5 s (6×6×6 k-mesh, light settings) to 51 s (6×6×6 k-mesh, spin-polarised, light settings) on 4 vCPUs (AMD EPYC), summing to 2.6 min.", "r²SCAN single point, 4 runs (26 atoms, 108 k-points, spin-polarised, light settings): 16 to 68 s each on 16 vCPUs, summing to 3.2 min.", "r²SCAN relaxation (13 atoms, 6×6×6 k-mesh, 6 steps): 11 s on 16 vCPUs (AMD EPYC).", "r²SCAN single point with band energies (13 atoms, 7×7×7 k-mesh, bands at 162 k-points): 9 s on 16 vCPUs (Intel Xeon).", "Together these used 67 vCPU-minutes."]}}